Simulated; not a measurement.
{"formula": "Sr3Au4Ge4", "space_group": "Immm", "property": "optical response and colour of a metal", "method": {"name": "r²SCAN", "program": "our DFT code", "known_error": "In our tests on 21 metals, its reflectance near 633 nm missed the measured one by 4 percentage points in the median, but by 19 to 28 in copper, TiN and AuAl₂, and in an earlier test by 38 in VN."}, "notes": ["The spectrum is that of independent particles, without local fields or spin–orbit coupling. The free electrons' damping isn't calculated, but taken as 0.1 eV. The transitions between bands are smeared by 0.1 eV, and their lifetimes, which would smooth peaks and dips, are left out.", "A reflectance is a flat surface's at normal incidence, and the colour is that of its mirror reflection in daylight. They and ε are means over polarisations. The film is free-standing and has that mean ε, and the sunlight is AM1.5G. The sphere is far smaller than the wavelength, and a value for a range is a mean over photon energy.", "r²SCAN puts the filled d bands of Au too high, so any transitions from them begin too low, in a true metal by some tenths of an eV.", "The lowest plasmon is taken as the first energy at which ε₁ rises through zero with an ε₂ under 2, or under 5 if that zero is sharp. The strongest peak of energy loss can lie far higher. Over 8 eV ε₁ often grazes zero, so the plasmon can be many eV wide, and another zero could have counted. Its energy hasn't been tested against measurement."], "caution": "The crystal's structure or ground state is in some doubt; see the notes after the results.", "structure": {"cell": {"a": 4.495, "b": 4.497, "c": 25.921}, "sites": [["Sr", "2a", 0, 0, 0], ["Sr", "4j", 0.5, 0, 0.3509], ["Au", "4i", 0, 0, 0.4459], ["Au", "4j", 0.5, 0, 0.1958], ["Ge", "4i", 0, 0, 0.2498], ["Ge", "4j", 0.5, 0, 0.0972]], "relaxed_in": "r²SCAN", "starting_structure": "a calculated one from the Alexandria database"}, "values": {"unscreened_plasma_energy_of_free_electrons_eV": 3.69, "least_unscreened_plasma_energy_over_polarisations_eV": 2.44, "polarisation_of_plasmon_and_onset": "along b", "lowest_plasmon_eV": 12.33, "interband_onset_eV": null, "reflectance_percent": {"450 nm": 45, "550 nm": 51, "633 nm": 61, "650 nm": 63}, "permittivity_at_633_nm": {"ε1": -8.0, "ε2": 12}, "interband_ε2": {"0.5 eV": 48, "0.75 eV": 52, "1 eV": 38, "1.25 eV": 32, "1.5 eV": 24, "2 eV": 11, "3 eV": 6.4, "5 eV": 6.5}, "plasmonic_quality_−ε1/ε2_at_633_nm": 0.67, "colour_CIELAB": {"L*": 78, "a*": 4, "b*": 8, "C*": 9}, "sunlight_absorbed_by_an_opaque_piece_percent": 40, "daylight_through_a_10_nm_film_percent": 39, "width_of_hyperbolic_range_eV": 0.0, "absorption_of_a_small_sphere_in_water_um2_per_um3": {"400 to 700 nm": 27, "700 to 1350 nm": 5.4}, "mean_interband_ε2_from_800_to_2500_nm": 39}, "ground_state": {"method": "r²SCAN", "program": "our DFT code", "energy_above_hull_meV_per_atom": 41, "magnetic_order": "none"}, "repeats": [{"of": "a metal's optical spectrum", "report": ["Where the record gives no value, any figure that this repeat has for it isn't a value either.", "Optical spectrum by independent particles, in VASP with r²SCAN, on the structure that r²SCAN relaxed in our DFT code, without local fields or spin–orbit coupling. It takes from our DFT code what the highest bands add to ε₁. The free electrons' damping isn't calculated, but taken as 0.1 eV. VASP smears the transitions by 0.25 eV, against 0.1 in our DFT code, so more of the lowest ones' absorption can show at 0.5 eV.", "The free electrons' plasma energy is 3.74 eV (3.9 along a, 4.9 along b and 1.7 along c). The plasmon is given for light polarised along b, where the crystal conducts best. With the other transitions, the lowest plasmon lies at 12.34 eV, where that polarisation's ε₁ rises through zero and ε₂, with the free electrons' part, is 0.87.", "The transitions between bands give a mean ε₂ of 55 at 0.5 eV, 39 at 1 eV, 12 at 2 eV, 6.8 at 3 eV and 6.4 at 5 eV. For light polarised along b, their ε₂ is already over 1 at 0.3 eV, the lowest energy that is looked at, so no onset is given. A clear window, in which it stays under 1 just above the plasmon, is looked for only where the plasmon lies under 5 eV.", "At 633 nm (1.96 eV) the mean ε is −7.9 + 13i, so that −ε₁/ε₂ is 0.63, and a flat surface reflects 61%, as a mean over polarisations. By axis, ε is −5.0 + 7.2i along a, −13 + 16i along b and −5.4 + 14i along c. By axis it reflects 56% along a, 70% along b and 57% along c, a contrast of 13 points by the unrounded values.", "It reflects 44% at 450 nm, 53% at 550 nm and 62% at 650 nm. In daylight that is a lightness L* of 78, with a* = 3 (red is positive and green negative) and b* = 10 (yellow is positive and blue negative), for a chroma of 10.", "An opaque piece absorbs 40% of sunlight (AM1.5G), and a free film 10 nm thick, with its ε averaged over directions, would pass 38% of daylight.", "A sphere of it in water, far smaller than the wavelength, has a cross-section for absorption, in μm² for each μm³, of 27 from 400 to 700 nm and 5.5 from 700 to 1350 nm, as means over photon energy. It has no strong, clear peak between 0.5 and 5 eV, but rises to 65 by 5 eV. The sphere's plasmon needs ε₁ near −3.5 and a small ε₂.", "From 800 to 2500 nm the transitions between bands give a mean ε₂ of 38. Within that range their ε₂ is 55 at 0.5 eV, 46 at 0.75 eV, 39 at 1 eV, 31 at 1.25 eV and 23 at 1.5 eV.", "From 2.43 eV to 6.42 eV, ε₁ is negative for one polarisation and positive for another, and that is the widest of several such stretches. But to count as hyperbolic it has to be larger in size than ε₂ in both, and no such range is 0.05 eV wide. Within that stretch it comes nearest at 3.47 eV, where ε is 3.0 + 6.6i along a, −3.4 + 7.4i along b and 0.51 + 6.5i along c.", "These values are from the mean of the spectra on several k-meshes, whose plasma energies are 3.6, 3.8 and 3.8 eV."]}], "notes_on_the_results": {"notes": ["The free electrons' plasma energy is 3.69 eV (3.7 along a, 4.6 along b and 2.4 along c). The plasmon is given for light polarised along b, where the crystal conducts best. With the transitions between bands, the lowest plasmon lies at 12.33 eV, where that polarisation's ε₁ rises through zero and ε₂, with the free electrons' part, is 0.87.", "For light polarised along b, the ε₂ of the transitions between bands is already over 1 at 0.3 eV, the lowest energy that is looked at, so no onset is given. A clear window, in which it stays under 1 just above the plasmon, is looked for only where the plasmon lies under 5 eV.", "At 633 nm, by axis, ε is −4.6 + 6.4i along a, −13 + 16i along b and −6.6 + 13i along c. Depending on the polarisation, it reflects 55% along a, 69% along b and 59% along c, a contrast of 14 points.", "The absorption of a small sphere of it in water has no strong, clear peak between 0.5 and 5 eV, but rises to 64 μm² per μm³ by 5 eV. The sphere's plasmon needs ε₁ near −3.5 and a small ε₂.", "From 2.45 eV to 6.42 eV, ε₁ is negative for one polarisation and positive for another, and that is the widest of several such stretches. But to count as hyperbolic it has to be larger in size than ε₂ in both, and no such range is 0.05 eV wide. Within that stretch it comes nearest at 3.53 eV, where ε is 3.1 + 6.7i along a, −3.8 + 8.2i along b and 1.0 + 6.2i along c.", "The remaining notes are on the crystal's structure and ground state.", "The crystal lies 41 meV per atom above another structure of this formula, one from OQMD in space group Immm too but with its atoms arranged differently."]}, "run_times": {"this_property": ["Our DFT code, r²SCAN single point with independent-particle optics (11 atoms, 240 k-points, 172 bands, k·p interpolation between the k-points): 5.2 min on 4 vCPUs (Intel Xeon)."]}}